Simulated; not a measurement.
{"material": "amorphous Sn₅₁In₄₉ oxide", "family": "amorphous oxide semiconductors", "design": {"base": "Sn", "second": "In", "second_percent": 49, "third": null, "third_percent": 0, "fourth": null, "fourth_percent": 0}, "nominal_atomic_percent": {"In": 17.79, "O": 63.7, "Sn": 18.51}, "method": "One cell of this glass, which learned potentials quenched from the melt and DFT then relaxed. One cell's values scatter about the glass's. Springs kept the hot anions from pairing. So fast a quench leaves more disorder than a real glass has, and the composition may really crystallise or unmix. VASP then calculated the cells in r²SCAN+rVV10 at one k-point, without spin. A cell counts as relaxed if no force is over 0.15 eV/Å. A learned potential proposes how the ions follow a strain or a field, and directions in which it slides are pinned. That can leave one cell's modulus a fifth too high. The moduli are Voigt's averages, an upper bound. Neighbours are counted within 1.32 times the cation's usual distance to its three nearest anions, and their means are over the cations. The mean bond length averages each kind of bond's median. The formation energy is from the elements' crystals and molecules, whose runs had their own cutoff and k-meshes, with no correction. The electrons' responses are plain r²SCAN's. The spectrum is of independent electrons on a finer mesh, with the empty bands raised by HSE06's shift. Tauc's line is fitted where α is 30,000 to 200,000 per cm, and no gap is given where it ends well below the cells' lowest transitions. The index is at 633 nm, from ε∞ in a finite field, with that spectrum's dispersion.", "check_against_measurements": {"summary": "Against measurements on dense films and bulk glasses of oxides and oxynitrides, this method's mean error, and its root-mean-square error in a change, were: density 1% low and 5% (45 cases); Young's modulus 18% low and 21% (29 cases); index 1% high and 3% (34 cases); dielectric constant κ 3% low and 37% (76 cases); Tauc gap 13% low and 23% (31 cases, and 1 with no value). Over amorphous materials of all sorts, they were 1% high and 2% for 50 bond lengths, and 1% high and 13% for 53 coordination numbers. No formation energy or thermal conductivity was compared.", "properties": {"density": {"bar": "met", "least_change_taken_as_resolved": "12%"}, "Young's modulus": {"bar": "missed, with an error in a change of 21% (23% among films), against a bar of 11% and 64% for predicting no change", "least_change_taken_as_resolved": "26%"}, "refractive index": {"bar": "missed, with an error in a change of 4.1% among films, against a bar of 3.5% and 19% for predicting no change", "least_change_taken_as_resolved": "7%"}, "dielectric constant κ": {"bar": "missed, with an error in a change of 37% (45% among films), against a bar of 15% and 90% for predicting no change", "least_change_taken_as_resolved": "57%"}, "mean bond length": {"bar": "missed, with an error in a change of 2.7% among films, against a bar of 2% and 22% for predicting no change", "least_change_taken_as_resolved": "4%"}, "mean coordination number": {"bar": "missed, with an error in a change of 13% (15% among films), against a bar of 10% and 69% for predicting no change", "least_change_taken_as_resolved": "17%"}}}, "atoms_in_the_cell": {"In": 18, "O": 65, "Sn": 19}, "density_g_per_cm3": 6.579, "youngs_modulus_gpa": 115.69, "mean_coordination": 5.649, "mean_bond_length_angstrom": 2.104, "formation_energy_ev_per_atom": -1.783, "bulk_modulus_gpa": 109.116, "shear_modulus_gpa": 43.713, "failures": [], "structure_from_the_learned_potential": {"cubic_cell_side_angstrom": 11.059, "positions_angstrom": {"In": [[5.665, 2.379, 8.338], [10.74, 3.197, 0.821], [6.106, 8.637, 5.944], [8.497, 7.798, 8.741], [10.689, 3.175, 5.224], [7.07, 10.978, 9.575], [9.779, 4.639, 8.73], [9.542, 9.664, 0.027], [6.818, 3.97, 10.594], [4.043, 9.135, 2.817], [8.407, 6.339, 5.303], [0.364, 5.953, 3.568], [7.897, 3.521, 2.974], [4.107, 5.986, 1.658], [1.052, 10.142, 7.847], [9.958, 0.409, 3.135], [1.359, 8.277, 1.092], [2.716, 3.01, 3.329]], "O": [[1.921, 7.353, 10.356], [2.86, 4.79, 0.498], [8.703, 10.126, 1.865], [7.158, 2.674, 1.209], [9.673, 3.167, 7.203], [2.663, 1.017, 10.502], [9.944, 7.836, 5.371], [9.87, 7.687, 10.378], [6.507, 6.391, 6.246], [0.114, 5.11, 10.992], [5.191, 0.169, 8.685], [5.807, 10.673, 5.614], [0.442, 1.447, 4.216], [7.756, 8.995, 7.155], [1.459, 3.326, 6.141], [3.818, 2.376, 7.373], [7.545, 1.976, 9.2], [0.544, 9.886, 0.084], [2.102, 3.437, 9.428], [9.423, 4.506, 1.881], [6.51, 7.044, 9.03], [4.641, 8.629, 10.316], [0.442, 1.037, 8.287], [3.342, 1.214, 4.284], [10.107, 2.908, 9.89], [2.771, 7.433, 2.332], [5.778, 0.149, 0.247], [5.84, 10.362, 2.836], [4.123, 4.723, 3.344], [5.037, 2.842, 10.295], [6.339, 4.339, 8.445], [5.704, 5.647, 0.38], [9.169, 10.923, 9.485], [4.02, 5.545, 6.241], [1.361, 6.642, 5.274], [0.253, 10.18, 5.846], [2.484, 0.308, 6.606], [4.475, 8.037, 7.221], [0.925, 10.376, 2.811], [9.96, 5.112, 4.803], [8.966, 2.204, 4.246], [6.474, 1.903, 3.675], [1.875, 8.054, 7.344], [5.531, 7.959, 1.814], [4.68, 7.511, 4.453], [0.97, 4.035, 3.379], [8.557, 10.511, 4.46], [9.231, 6.268, 7.437], [3.084, 10.16, 1.17], [10.465, 1.143, 1.237], [3.632, 6.024, 8.96], [7.367, 8.019, 4.34], [0.596, 5.617, 8.241], [10.854, 7.157, 2.002], [6.093, 2.092, 6.271], [10.395, 8.804, 7.86], [4.156, 2.261, 1.832], [2.651, 9.867, 9.122], [7.089, 5.083, 4.025], [7.506, 9.066, 10.339], [7.938, 7.338, 1.334], [1.662, 2.412, 1.354], [8.756, 0.526, 6.815], [2.959, 9.394, 4.661], [8.433, 5.292, 10.279]], "Sn": [[9.554, 6.215, 0.686], [9.388, 9.667, 6.156], [4.363, 0.935, 6.036], [7.472, 1.039, 5.251], [5.335, 5.898, 7.857], [9.484, 1.596, 8.481], [5.857, 1.22, 1.924], [1.367, 0.379, 1.063], [1.868, 2.337, 7.728], [3.265, 2.857, 0.06], [1.666, 10.996, 4.676], [5.311, 5.559, 4.707], [7.304, 8.896, 2.6], [3.069, 7.565, 5.707], [1.784, 5.402, 9.887], [4.072, 10.637, 10.363], [3.263, 8.006, 8.958], [6.3, 7.529, 10.992], [0.068, 7.048, 6.888]]}}, "structure_relaxed_by_dft": {"cubic_cell_side_angstrom": 11.061, "positions_angstrom": {"In": [[5.669, 2.393, 8.332], [10.746, 3.199, 0.818], [6.114, 8.639, 5.952], [8.507, 7.802, 8.751], [10.703, 3.181, 5.226], [7.068, 10.954, 9.51], [9.782, 4.645, 8.73], [9.541, 9.69, 0.025], [6.816, 3.986, 10.589], [4.032, 9.139, 2.811], [8.413, 6.337, 5.317], [0.386, 5.955, 3.561], [7.902, 3.511, 2.967], [4.103, 5.999, 1.656], [1.033, 10.141, 7.885], [9.968, 0.405, 3.144], [1.34, 8.273, 1.086], [2.719, 2.997, 3.347]], "O": [[1.934, 7.358, 10.365], [2.865, 4.797, 0.496], [8.717, 10.119, 1.882], [7.14, 2.686, 1.198], [9.695, 3.169, 7.204], [2.665, 1.024, 10.487], [9.938, 7.851, 5.381], [9.884, 7.701, 10.396], [6.512, 6.402, 6.253], [0.117, 5.121, 10.994], [5.179, 0.164, 8.637], [5.812, 10.67, 5.612], [0.447, 1.437, 4.236], [7.751, 9.01, 7.177], [1.473, 3.328, 6.145], [3.808, 2.368, 7.396], [7.54, 1.965, 9.197], [0.546, 9.897, 0.076], [2.082, 3.441, 9.44], [9.428, 4.51, 1.884], [6.51, 7.054, 9.027], [4.65, 8.635, 10.304], [0.432, 1.041, 8.296], [3.348, 1.212, 4.325], [10.089, 2.909, 9.902], [2.747, 7.43, 2.338], [5.794, 0.171, 0.201], [5.846, 10.359, 2.807], [4.131, 4.717, 3.339], [5.02, 2.876, 10.275], [6.372, 4.345, 8.428], [5.694, 5.653, 0.362], [9.179, 10.908, 9.458], [4.023, 5.535, 6.248], [1.367, 6.653, 5.269], [0.249, 10.188, 5.867], [2.49, 0.264, 6.635], [4.47, 8.053, 7.222], [0.95, 10.378, 2.812], [9.999, 5.138, 4.842], [8.975, 2.212, 4.257], [6.496, 1.885, 3.657], [1.872, 8.054, 7.351], [5.515, 7.954, 1.809], [4.683, 7.501, 4.447], [0.973, 4.027, 3.383], [8.557, 10.519, 4.469], [9.232, 6.269, 7.442], [3.104, 10.176, 1.161], [10.464, 1.132, 1.236], [3.633, 6.024, 8.956], [7.383, 8.023, 4.343], [0.602, 5.621, 8.241], [10.845, 7.164, 2.009], [6.083, 2.103, 6.26], [10.394, 8.796, 7.875], [4.14, 2.221, 1.831], [2.65, 9.869, 9.134], [7.1, 5.074, 4.036], [7.505, 9.076, 10.348], [7.931, 7.332, 1.335], [1.656, 2.413, 1.352], [8.739, 0.534, 6.826], [2.957, 9.383, 4.665], [8.434, 5.31, 10.28]], "Sn": [[9.555, 6.219, 0.69], [9.386, 9.681, 6.172], [4.361, 0.904, 6.087], [7.47, 1.044, 5.253], [5.342, 5.899, 7.861], [9.477, 1.602, 8.488], [5.861, 1.212, 1.905], [1.38, 0.378, 1.06], [1.859, 2.341, 7.742], [3.261, 2.862, 0.06], [1.673, 10.991, 4.698], [5.315, 5.558, 4.709], [7.305, 8.888, 2.598], [3.072, 7.573, 5.713], [1.791, 5.409, 9.888], [4.078, 10.644, 10.352], [3.264, 8.01, 8.958], [6.296, 7.536, 10.989], [0.068, 7.047, 6.884]]}}, "run_times": ["melt and quench on the learned potential PET-MAD-S 1.6 (with VASP's single points, to correct its pressure), 6 runs (99 to 102 atoms): 2,643 to 7,240 s each on 16 vCPUs (AMD EPYC, Intel Xeon).", "r²SCAN+rVV10 relaxation in VASP, 6 runs (99 to 102 atoms): 523 to 2,543 s each on 16 vCPUs (AMD EPYC, Intel Xeon).", "r²SCAN response to a field in VASP, 4 runs (99 to 102 atoms): 2,006 to 3,496 s each on 16 vCPUs (AMD EPYC).", "r²SCAN+rVV10 force constants in VASP, 4 runs (99 to 102 atoms): 1,169 to 1,590 s each on 16 vCPUs (AMD EPYC, Intel Xeon).", "r²SCAN+rVV10 elastic constants in VASP, 6 runs (99 to 102 atoms): 1,419 to 2,255 s each on 16 vCPUs (AMD EPYC, Intel Xeon).", "HSE06 levels in VASP, 4 runs (99 to 102 atoms): 266 to 421 s each on 16 vCPUs (AMD EPYC, Intel Xeon).", "r²SCAN optical spectrum in VASP, 4 runs (99 to 102 atoms): 1,527 to 2,170 s each on 16 vCPUs (AMD EPYC, Intel Xeon)."]}